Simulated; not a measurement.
{"formula": "PbNiAtO6", "space_group": "P312", "property": "magnetic ground state among collinear orders", "method": {"name": "r²SCAN+U (U = 2.4 eV on Ni)", "program": "dft", "known_error": "On oxides and halides with a U in our tests, it told rightly whether a magnet has a net moment or is an antiferromagnet in 158 of 184, missed measured ordered moments by 0.3 μB on average, and gave an order to 10 of 11 that really have none."}, "notes": ["The moments are spins alone, and a site's is that within a sphere whose radius is about 0.4 of its atom's shortest bond.", "The values with spin–orbit coupling rest on a further run, with no atom moved and the spins started along c. All the others leave it out.", "Nearly all the compounds of At from which the hull is built are copies of like elements' compounds, so a missing competing phase is likelier than usual.", "Spin–orbit coupling, left out unless a result names it, is strong in At. In our r²SCAN tests it raised four astatides' formation energies by 0.2 eV per At atom, lowered KAtF₄'s by as much, and narrowed the astatides' gaps by up to 0.9 eV."], "caution": "Some of these results are doubtful; see the notes after them.", "values": {"magnetic_order": "antiferromagnetic", "kind_of_order_is_decided_in_this_method": true, "net_moment_μB_per_formula_unit": 0.0, "site_moments_μB": {"Ni": [1.69, -1.69], "At": [0.05, -0.05], "O": [0.11, -0.11]}, "with_spin_orbit": {"sizes_of_spin_moments_μB": {"Ni": 1.69}}, "without_it_on_the_same_k_points": {"sizes_of_spin_moments_μB": {"Ni": 1.69}}, "list_of_orders": [{"order": "the ground state's order (spins opposed in all of the Ni–Ni pairs at 4.71 Å and none at 5.30 Å)", "energy_meV_per_magnetic_atom": -26}, {"order": "spins opposed in none of the Ni–Ni pairs at 4.71 Å and 2/3 at 5.30 Å", "energy_meV_per_magnetic_atom": -2.3}, {"order": "parallel spins", "energy_meV_per_magnetic_atom": 0}, {"order": "spins opposed in all of the Ni–Ni pairs at 4.71 Å and 2/3 at 5.30 Å", "energy_meV_per_magnetic_atom": 1.8}]}, "structure": {"cell": {"a": 5.303, "c": 4.705}, "sites": [["Pb", "1a", 0, 0, 0], ["Ni", "1d", "1/3", "2/3", 0.5], ["At", "1f", "2/3", "1/3", 0.5], ["O", "6l", 0.3456, -0.0047, 0.7386]], "relaxed_in": "r²SCAN+U (U = 2.4 eV on Ni)", "starting_structure": "a guess, made by putting other elements into another crystal's structure, with its cell estimated from like compounds, by learned potentials and a fit to DFT's volumes"}, "ground_state": {"method": "r²SCAN+U", "program": "dft", "energy_above_hull_meV_per_atom": 93}, "notes_on_the_results": {"notes": ["By their coarse meshes of k-points, the list's energies can be several meV off.", "Spins are opposed in all of the Ni–Ni pairs at 4.70 Å and in none at 5.30 Å. The spins form alternating (001) layers, 4.7 Å apart.", "This is the lowest state found from 12 collinear starts. The list's distances and energies, per Ni, are from rougher runs with fewer k-points, on the structure relaxed from parallel spins. With the two compared states relaxed and with the full k-points, this state lies 26 meV per Ni below parallel spins. The list leaves out further states, from +4.5 up.", "The electrons with a U may settle in several states, and this is the lowest that a search found in this cell.", "The crystal comes out as a metal with its U, which suits insulators: a U favours moments, and an order of charges or orbitals that would open a gap can be missed."]}}